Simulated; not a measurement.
{"material": "amorphous Sn₁₄Se₈₆", "family": "selector and phase-change alloys", "design": {"base": "Se", "second": "Sn", "second_percent": 14, "third": null, "third_percent": 0, "fourth": null, "fourth_percent": 0}, "nominal_atomic_percent": {"Se": 86.0, "Sn": 14.0}, "method": "One cell of this glass, which learned potentials quenched from the melt and DFT then relaxed. One cell's values scatter about the glass's. The melts were cooled under a load, which was chosen to bring six trial glasses near their measured densities. So fast a quench leaves more disorder than a real glass has, and the composition may really crystallise or unmix. VASP then calculated the cells in r²SCAN+rVV10 at one k-point, without spin. A cell counts as relaxed if no force is over 0.15 eV/Å. A learned potential proposes how the ions follow a strain or a field, and directions in which it slides are pinned. That can leave one cell's modulus a fifth too high. The moduli are Voigt's averages, an upper bound. Neighbours are counted within 0.4 Å of the sum of their covalent radii but not across four-membered rings, and their means are over the atoms. The mean bond length averages each kind of bond's median. The formation energy is from the elements' crystals and molecules, whose runs had their own cutoff and k-meshes, with no correction. The electrons' responses are plain r²SCAN's. The spectrum is of independent electrons on a finer mesh, with the empty bands raised by HSE06's shift. Tauc's line is fitted where α is 100,000 to 400,000 per cm. The index is at 1550 nm, from that spectrum alone. The index leaves out the defects' absorption, below the Tauc gap or under 0.25 eV in r²SCAN. A nearly gapless cell's index can be a fifth from the others'.", "check_against_measurements": {"summary": "Against measurements on chalcogenide films and glasses, this method's mean error, and its root-mean-square error in a change, were: density 3% low and 4% (32 cases, and 1 with no value); Young's modulus 14% low and 20% (32 cases); index 7% high and 11% (18 cases); dielectric constant κ 4% high and 24% (8 cases, and 2 with no value); Tauc gap 22% low and 29% (27 cases). Over amorphous materials of all sorts, they were 1% high and 2% for 50 bond lengths, and 1% high and 13% for 53 coordination numbers. Between like materials the Tauc gap did no better than predicting no change. There were too few cases to judge dielectric constant κ. No formation energy or thermal conductivity was compared.", "properties": {"density": {"bar": "met", "least_change_taken_as_resolved": "10%"}, "Young's modulus": {"bar": "missed, with an error in a change of 20%, against a bar of 13% and 44% for predicting no change", "least_change_taken_as_resolved": "22%"}, "refractive index": {"bar": "missed, with an error in a change of 11%, against a bar of 3.5% and 22% for predicting no change", "least_change_taken_as_resolved": "13%"}, "mean bond length": {"bar": "missed, with an error in a change of 2.7% among films, against a bar of 2% and 22% for predicting no change", "least_change_taken_as_resolved": "4%"}, "mean coordination number": {"bar": "missed, with an error in a change of 13% (15% among films), against a bar of 10% and 69% for predicting no change", "least_change_taken_as_resolved": "17%"}}, "failed": {"Tauc gap, between like materials": "an error in a change of 29%, against a bar of 9% and 24% for predicting no change"}}, "atoms_in_the_cell": {"Se": 86, "Sn": 14}, "density_g_per_cm3": 4.561, "youngs_modulus_gpa": 14.372, "mean_coordination": 2.34, "mean_bond_length_angstrom": 2.474, "formation_energy_ev_per_atom": -0.055, "static_dielectric_constant": 10.784, "refractive_index": 2.834, "tauc_gap_ev": 1.203, "bulk_modulus_gpa": 11.776, "shear_modulus_gpa": 5.542, "electronic_dielectric_constant": 7.587, "hse06_gap_between_levels_at_gamma_ev": 1.109, "failures": [], "structure_from_the_learned_potential": {"cubic_cell_side_angstrom": 14.625, "positions_angstrom": {"Se": [[4.936, 12.296, 8.014], [4.15, 9.612, 14.607], [14.504, 4.869, 13.823], [8.554, 0.316, 2.986], [10.085, 1.846, 10.022], [12.252, 5.88, 5.539], [0.413, 6.673, 10.417], [11.386, 2.472, 4.71], [8.881, 6.762, 3.849], [0.853, 10.138, 5.332], [7.804, 4.556, 6.998], [2.313, 3.614, 10.089], [5.501, 1.813, 11.804], [4.813, 9.943, 11.317], [9.439, 13.572, 6.354], [2.508, 3.037, 13.925], [1.538, 11.991, 1.615], [5.847, 5.138, 3.324], [13.496, 2.528, 10.034], [1.657, 1.061, 8.197], [3.866, 3.721, 7.082], [9.996, 5.213, 9.816], [0.295, 2.395, 6.773], [11.053, 3.866, 0.634], [11.149, 6.608, 3.555], [6.413, 8.184, 8.099], [13.095, 7.186, 9.232], [10.007, 14.457, 11.295], [11.793, 13.248, 10.483], [13.525, 9.724, 4.048], [8.337, 8.328, 11.213], [7.665, 2.561, 12.798], [13.561, 8.083, 0.583], [11.986, 8.733, 10.69], [2.242, 7.166, 8.969], [10.475, 11.644, 13.589], [7.088, 7.058, 14.188], [3.273, 13.766, 5.119], [8.092, 4.552, 3.202], [2.39, 4.646, 3.261], [6.112, 1.962, 9.535], [4.009, 6.093, 0.452], [13.223, 3.923, 4.675], [6.63, 12.556, 12.63], [13.577, 13.671, 12.02], [6.725, 1.853, 2.855], [2.847, 13.753, 13.344], [3.356, 6.649, 12.881], [10.261, 7.926, 7.143], [13.844, 13.758, 4.611], [6.01, 1.62, 5.087], [4.445, 2.362, 0.422], [10.571, 9.602, 1.989], [14.073, 5.95, 1.318], [3.012, 0.967, 3.667], [5.671, 4.439, 14.589], [9.064, 0.35, 0.734], [0.581, 0.768, 0.322], [7.311, 11.338, 1.864], [10.11, 12.664, 4.25], [11.218, 8.075, 0.319], [12.852, 5.912, 12.548], [8.767, 11.084, 9.301], [3.857, 9.614, 2.333], [0.63, 13.548, 7.955], [5.503, 12.85, 1.913], [1.923, 8.172, 2.256], [0.702, 2.556, 11.49], [0.682, 10.378, 10.896], [3.189, 13.771, 11.023], [10.441, 2.76, 13.293], [1.986, 6.852, 4.157], [12.661, 11.45, 7.685], [14.355, 13.259, 0.824], [4.844, 7.683, 6.423], [3.225, 10.734, 7.545], [12.026, 2.01, 1.703], [5.835, 5.431, 10.383], [11.06, 2.282, 7.05], [11.327, 14.588, 7.278], [8.856, 6.559, 12.684], [9.598, 9.58, 5.591], [14.339, 2.193, 1.997], [6.2, 12.047, 6.06], [11.505, 11.557, 1.057], [7.85, 2.207, 6.373]], "Sn": [[12.364, 11.732, 5.141], [4.005, 4.146, 11.988], [5.557, 5.243, 5.909], [5.866, 7.618, 11.912], [8.315, 12.636, 14.521], [7.989, 3.625, 10.409], [2.289, 2.943, 5.228], [11.694, 3.895, 11.274], [4.64, 12.124, 14.214], [0.83, 12.877, 10.421], [7.638, 10.237, 7.152], [2.805, 9.523, 9.787], [10.938, 9.869, 8.682], [1.316, 12.399, 4.164]]}}, "structure_relaxed_by_dft": {"cubic_cell_side_angstrom": 14.546, "positions_angstrom": {"Se": [[5.17, 12.456, 7.996], [4.331, 9.46, 14.382], [14.442, 4.842, 13.831], [8.535, 0.391, 2.982], [10.016, 1.975, 9.961], [12.329, 5.717, 5.403], [0.517, 6.846, 10.448], [11.286, 2.313, 4.586], [8.94, 6.605, 3.796], [0.845, 10.09, 5.638], [7.761, 4.523, 7.008], [2.29, 3.659, 9.928], [5.459, 1.743, 11.689], [4.785, 9.992, 11.192], [9.308, 13.463, 6.373], [2.436, 2.888, 13.741], [1.633, 11.731, 1.754], [5.921, 5.213, 3.286], [13.359, 2.8, 9.86], [1.617, 1.052, 8.063], [3.683, 3.87, 6.921], [9.853, 5.337, 9.735], [0.237, 2.417, 6.594], [11.042, 3.725, 0.669], [11.221, 6.499, 3.455], [6.442, 8.086, 8.121], [13.084, 7.237, 9.262], [9.727, 14.436, 11.129], [11.565, 13.205, 10.523], [13.512, 9.472, 4.347], [8.225, 8.311, 11.335], [7.557, 2.609, 12.581], [13.494, 8.116, 0.685], [11.899, 8.672, 10.768], [2.271, 7.376, 8.923], [10.714, 11.792, 13.65], [7.009, 6.835, 14.195], [3.226, 13.624, 5.083], [8.09, 4.39, 3.181], [2.094, 4.456, 3.035], [6.074, 1.796, 9.394], [3.897, 5.926, 0.45], [13.175, 3.724, 4.502], [6.791, 12.489, 12.458], [13.332, 13.865, 12.032], [6.591, 1.803, 2.873], [2.899, 13.595, 13.246], [3.252, 6.572, 12.841], [10.261, 7.806, 7.19], [13.622, 13.564, 4.484], [5.887, 1.567, 5.104], [4.379, 2.172, 0.277], [10.274, 9.418, 1.907], [14.075, 6.015, 1.419], [2.984, 0.869, 3.58], [5.589, 4.29, 14.448], [8.934, 0.49, 0.701], [0.63, 0.479, 0.289], [7.334, 11.314, 1.796], [9.999, 12.564, 4.26], [11.167, 7.982, 0.249], [12.882, 6.045, 12.565], [8.671, 11.037, 9.294], [4.502, 9.201, 2.185], [0.153, 13.709, 7.992], [5.534, 12.858, 1.751], [2.321, 8.342, 2.662], [0.645, 2.612, 11.291], [0.574, 10.533, 10.888], [3.049, 13.922, 10.924], [10.443, 2.856, 13.093], [2.447, 6.595, 4.177], [12.56, 11.355, 7.758], [14.386, 12.846, 0.745], [4.898, 7.696, 6.374], [3.007, 11.566, 7.84], [11.958, 1.796, 1.604], [5.729, 5.413, 10.282], [10.93, 2.268, 6.95], [11.228, 14.496, 7.256], [8.677, 6.357, 12.578], [9.628, 9.419, 5.571], [14.291, 1.931, 1.93], [6.171, 11.816, 5.964], [11.381, 11.418, 1.328], [7.751, 2.154, 6.368]], "Sn": [[12.204, 11.531, 5.214], [3.963, 4.079, 11.841], [5.539, 5.25, 5.842], [5.734, 7.592, 11.934], [8.413, 12.626, 14.419], [7.857, 3.636, 10.13], [2.241, 2.872, 5.062], [11.641, 4.17, 11.211], [4.779, 11.987, 13.983], [0.659, 13.043, 10.425], [7.663, 10.105, 7.126], [2.716, 9.77, 9.716], [10.825, 9.779, 8.749], [1.222, 12.242, 4.266]]}}, "run_times": ["melt and quench on a learned NEP in LAMMPS, and an anneal on PET-MAD-S 1.6, 6 runs (100 atoms): 1,341 to 1,720 s each on 4 vCPUs (AMD EPYC).", "r²SCAN+rVV10 relaxation in VASP, 6 runs (100 atoms): 384 to 1,707 s each on 16 vCPUs (AMD EPYC).", "r²SCAN response to a field in VASP, 3 runs (100 atoms): 2,235 to 3,095 s each on 16 vCPUs (AMD EPYC).", "r²SCAN+rVV10 force constants in VASP, 3 runs (100 atoms): 420 to 713 s each on 16 vCPUs (AMD EPYC, Intel Xeon).", "r²SCAN+rVV10 elastic constants in VASP, 6 runs (100 atoms): 619 to 2,073 s each on 16 vCPUs (AMD EPYC, Intel Xeon).", "HSE06 levels in VASP, 4 runs (100 atoms): 223 to 310 s each on 16 vCPUs (AMD EPYC).", "r²SCAN optical spectrum in VASP, 4 runs (100 atoms): 392 to 1,145 s each on 16 vCPUs (AMD EPYC, Intel Xeon).", "r²SCAN response to a field in VASP, with no result: 81 s on 16 vCPUs (Intel Xeon)."]}